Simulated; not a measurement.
{"material": "amorphous SiO₂/largely crystalline HfO₂ with an oxide layer of 75% Ti and 25% Eu", "family": "dipole layers between amorphous silica and largely crystalline hafnia", "design": {"dopant": "Eu", "codopant": "Ti", "share": 75}, "added_cations_1e14_per_cm2": {"Eu": 1.81, "Ti": 5.44}, "method": "Learned potentials made this structure. NEP89 quenched the two films, and PET-MAD relaxed them, and then, with every mass set to 25 u, melted the middle of the stack at 5000 K, held it at 3200 K for 4.5 ps, cooled it to 1400 K in 9 ps and then to 100 K, and relaxed it. r²SCAN in VASP at 420 eV (PAW, Γ point, dipole correction) then relaxed it for up to 12 steps, towards 0.12 eV/Å. Atoms tagged 0 stayed where the potentials put them, and those tagged 2 moved as one body. A threshold shift is the vacuum step of a blank, which is the same stack with a layer of HfO₂, less this stack's. The learned potential is poor for open 4f shells, so it melted Y in place of Eu, and only the DFT relaxation tells the two apart. There Eu is trivalent, with its 4f electrons held in the core, so their levels are left out of the gap. Our DFT code has no PAW file of Eu, Gd or Yb with 4f in the core, so VASP calculated these cells. The undoped ones are our DFT code's.", "check_against_measurements": "This method missed its check: for six elements, differences between mean shifts were 0.32 V off, where 0.25 was allowed and predicting no change gives 0.44. That supports a large change's direction, and not its size. The other quantities are unchecked. No measured shift was compared for Eu. Measured with Ti alone, in other stacks: about +0.25 V for 1 nm of its oxide (Maeng et al., Applied Physics Letters 96, 082905, 2010).", "limits": "There is no silicon channel, gate metal or fixed charge, and the layer was put at the interface by hand. The potentials have no explicit long-range electrostatics. PET-MAD's energies favour large dipoles more than r²SCAN's do, so it probably exaggerates differences between layers. The slab's free faces can set its gap. The melt's height is fixed by an assumed volume for each oxide, which the added thickness mostly repeats.", "note": "This is one small glass. Its step scatters from glass to glass by 0.6 to 1.2 V, depending on the layer, so only the mean of many is a prediction. A state's shares are of its weight inside VASP's PAW spheres, and another division would give other shares.", "zero_of_the_shifts": "The blank only adds HfO₂ to HfO₂, which should shift nothing, yet its vacuum step lies 0.26 ± 0.05 V from that of the stack with no layer, for an unknown cause. So the zero of these shifts is unsure by about that much, and those from the blank were mostly more negative than the measured ones. This layer's mean shift is negative from the blank and positive from the stack with no layer, so the calculation doesn't show which way it moves a threshold.", "threshold_shift_of_all_cells_V": {"mean": -0.197, "standard_error": 0.057, "cells": 125, "mean_from_the_stack_with_no_layer": 0.061}, "r2SCAN": {"vacuum_step_hafnia_less_silica_eV": -1.463, "slab_gap_eV": 2.777, "highest_filled_state_shares": {"O": 0.89, "Si": 0.0, "Hf": 0.0, "Eu": 0.09, "Ti": 0.01}, "lowest_empty_state_shares": {"O": 0.11, "Si": 0.0, "Hf": 0.03, "Eu": 0.0, "Ti": 0.86}, "threshold_shift_V": -0.062, "largest_force_left_eV_per_angstrom": 0.099, "dopants": {"Eu": {"effective_coordination_number": 4.77, "oxygen_bond_angstrom": 2.285, "share_of_its_oxygens_on_Si": 0.4, "share_of_its_oxygens_on_Hf": 0.5}, "Ti": {"effective_coordination_number": 4.05, "oxygen_bond_angstrom": 1.846, "share_of_its_oxygens_on_Si": 0.33, "share_of_its_oxygens_on_Hf": 0.48}}, "Si_O_Si_bridges": 42, "oxygens_on_one_Si": 12, "O_O_bonds": 0}, "structure_from_the_learned_potentials": {"cell_angstrom": [10.5, 10.5, 29.0], "elements": "O Si Si O O O Si O O O O Si O Si Si O Si Si O O O Si Si O O O O O O O O O Si O O O Si Si O O O Si O O O O Si O Si O Si O O O O Si O O Si Si O O Si Si O O Si O Si O O O Hf O O Hf O O Hf O O O Hf Hf Hf O O Hf O O Hf O O Hf O O O Hf O O O O O O Hf Hf O O O O O O O O O O O Hf Hf O O O O O O Hf Hf O O Hf O O Hf Hf Hf O O O O Hf O Hf Hf Hf O O Eu O O Eu O O O O Ti Ti O O Ti O O Ti O Ti O Ti O", "tags": "11011110011110101111101110110111100101000000001100000110011111001001000012212211222112212211122211111112211121121222122111212212221122222111122111111111111111111111111", "positions_angstrom": [[1.397, 2.165, 9.211], [1.753, 8.409, 9.403], [0.545, 3.571, 8.785], [2.005, 1.425, 14.368], [0.339, 4.455, 10.075], [8.619, 3.367, 11.939], [4.586, 2.762, 11.374], [4.433, 6.752, 5.198], [5.133, 9.379, 5.694], [8.676, 9.09, 10.225], [4.87, 5.537, 9.412], [2.249, 2.035, 12.89], [5.802, 3.523, 17.951], [8.955, 9.348, 6.835], [5.601, 9.33, 11.963], [5.259, 4.156, 5.254], [9.474, 7.733, 10.538], [7.733, 7.06, 12.664], [2.891, 8.592, 14.512], [5.003, 1.777, 10.115], [9.229, 7.241, 12.034], [8.358, 6.497, 8.088], [3.568, 7.579, 13.395], [5.976, 3.286, 12.058], [3.844, 2.109, 12.683], [4.256, 7.725, 7.636], [8.906, 6.571, 9.58], [3.547, 3.866, 10.89], [6.817, 6.023, 8.012], [5.888, 0.09, 12.945], [0.155, 2.086, 16.187], [6.757, 8.193, 12.081], [5.829, 0.538, 9.446], [9.848, 2.943, 7.811], [9.446, 10.3, 8.049], [4.203, 8.571, 12.272], [4.066, 5.213, 5.632], [1.198, 0.881, 10.193], [5.896, 3.523, 7.664], [5.955, 1.586, 5.739], [10.474, 4.151, 5.521], [6.244, 3.152, 6.118], [1.408, 8.662, 7.872], [2.59, 8.597, 5.631], [10.284, 9.016, 5.909], [8.441, 7.936, 7.409], [7.247, 4.138, 11.539], [10.074, 0.748, 10.339], [6.064, 0.06, 6.352], [7.864, 3.404, 5.932], [1.165, 8.214, 6.339], [2.559, 4.74, 5.185], [1.379, 4.453, 7.688], [7.452, 0.823, 9.514], [1.999, 9.963, 9.843], [1.242, 4.994, 6.136], [0.971, 6.608, 6.168], [2.698, 6.97, 9.447], [0.555, 1.046, 15.034], [8.871, 0.046, 9.541], [5.526, 9.754, 10.382], [7.088, 4.212, 9.918], [9.262, 3.897, 6.596], [3.867, 6.323, 8.425], [2.465, 6.615, 12.773], [5.434, 0.229, 7.852], [4.122, 8.143, 6.037], [0.574, 7.84, 10.349], [6.134, 4.733, 8.726], [9.126, 5.378, 7.238], [7.634, 10.082, 6.195], [3.843, 5.244, 7.231], [5.187, 5.941, 15.871], [5.494, 7.608, 21.999], [5.492, 10.331, 21.805], [0.193, 2.307, 18.159], [8.993, 7.607, 21.997], [7.245, 5.121, 23.76], [10.393, 7.419, 18.318], [7.277, 3.51, 19.994], [8.996, 10.331, 21.806], [0.243, 2.68, 23.81], [8.993, 3.828, 23.387], [8.917, 4.772, 19.703], [7.208, 2.139, 18.497], [3.742, 5.122, 23.76], [8.991, 2.357, 21.997], [3.881, 7.622, 18.621], [3.742, 7.93, 23.812], [7.243, 2.68, 23.815], [9.19, 10.213, 19.737], [0.321, 1.011, 20.125], [8.909, 6.007, 18.112], [8.995, 9.077, 23.389], [0.244, 7.93, 23.812], [0.244, 10.372, 23.762], [1.969, 6.523, 18.485], [1.92, 4.863, 19.694], [4.766, 1.414, 15.522], [5.404, 6.114, 18.127], [7.172, 6.108, 20.075], [8.5, 8.406, 19.436], [1.425, 4.236, 17.622], [0.242, 5.122, 23.76], [1.994, 3.827, 23.387], [7.25, 7.305, 18.316], [5.742, 8.607, 18.804], [5.561, 0.988, 18.151], [7.243, 10.37, 23.762], [3.737, 1.06, 20.187], [7.105, 10.108, 15.374], [8.995, 5.081, 21.803], [3.814, 6.234, 20.178], [1.994, 10.33, 21.805], [5.494, 5.082, 21.804], [5.494, 2.357, 22.0], [7.245, 0.723, 20.125], [5.494, 3.828, 23.387], [7.243, 6.493, 22.286], [8.735, 3.471, 17.721], [3.585, 3.814, 19.351], [0.074, 6.262, 20.105], [1.994, 2.356, 21.997], [9.013, 1.013, 18.229], [3.743, 2.681, 23.813], [3.743, 1.241, 22.288], [5.431, 4.715, 19.619], [7.244, 7.929, 23.814], [1.992, 5.081, 21.804], [1.994, 9.077, 23.388], [0.168, 3.68, 19.75], [3.584, 9.064, 19.99], [0.242, 6.492, 22.286], [5.494, 9.078, 23.389], [0.242, 1.242, 22.287], [1.993, 7.608, 21.996], [3.743, 10.371, 23.763], [9.995, 1.389, 13.805], [2.014, 1.423, 18.123], [2.095, 10.418, 19.514], [3.614, 4.581, 16.136], [7.242, 1.242, 22.289], [3.743, 6.493, 22.286], [5.301, 10.324, 19.745], [0.888, 7.166, 16.366], [7.204, 5.59, 12.251], [1.992, 5.21, 11.268], [6.42, 7.585, 16.407], [7.998, 7.313, 14.22], [3.942, 2.478, 17.309], [6.913, 4.948, 15.694], [4.748, 6.71, 14.131], [7.403, 2.298, 15.281], [3.503, 7.065, 16.609], [6.166, 0.979, 14.61], [2.159, 5.662, 16.71], [8.892, 8.271, 16.994], [0.437, 9.143, 19.2], [8.211, 3.765, 15.84], [0.695, 10.019, 15.587], [1.693, 1.114, 11.702], [7.778, 8.47, 15.586], [9.478, 4.151, 14.524], [9.92, 3.094, 13.17], [1.295, 3.421, 12.779], [1.957, 8.724, 16.014], [2.662, 9.237, 17.667]]}, "structure_after_r2SCAN": {"cell_angstrom": [10.5, 10.5, 29.0], "elements": "O Si Si O O O Si O O O O Si O Si Si O Si Si O O O Si Si O O O O O O O O O Si O O O Si Si O O O Si O O O O Si O Si O Si O O O O Si O O Si Si O O Si Si O O Si O Si O O O Hf O O Hf O O Hf O O O Hf Hf Hf O O Hf O O Hf O O Hf O O O Hf O O O O O O Hf Hf O O O O O O O O O O O Hf Hf O O O O O O Hf Hf O O Hf O O Hf Hf Hf O O O O Hf O Hf Hf Hf O O Eu O O Eu O O O O Ti Ti O O Ti O O Ti O Ti O Ti O", "tags": "11011110011110101111101110110111100101000000001100000110011111001001000012212211222112212211122211111112211121121222122111212212221122222111122111111111111111111111111", "positions_angstrom": [[1.396, 2.175, 9.24], [1.743, 8.403, 9.405], [0.545, 3.571, 8.785], [1.892, 1.324, 14.44], [0.283, 4.447, 10.072], [8.606, 3.232, 11.886], [4.556, 2.657, 11.413], [4.433, 6.752, 5.198], [5.133, 9.379, 5.694], [8.698, 9.082, 10.251], [4.865, 5.534, 9.418], [2.194, 1.958, 12.962], [5.462, 3.117, 17.894], [8.955, 9.348, 6.835], [5.551, 9.154, 11.9], [5.259, 4.156, 5.254], [9.474, 7.711, 10.558], [7.723, 6.931, 12.654], [2.929, 8.49, 14.597], [4.942, 1.616, 10.192], [9.214, 7.198, 12.049], [8.358, 6.497, 8.088], [3.498, 7.463, 13.437], [5.969, 3.17, 12.05], [3.792, 2.087, 12.766], [4.256, 7.725, 7.636], [8.895, 6.572, 9.583], [3.555, 3.779, 10.888], [6.817, 6.023, 8.012], [5.818, -0.062, 12.85], [-0.14, 1.696, 16.157], [6.719, 8.042, 12.075], [5.8, 0.438, 9.462], [9.848, 2.943, 7.811], [9.446, 10.3, 8.049], [4.162, 8.4, 12.276], [4.066, 5.213, 5.632], [1.188, 0.879, 10.208], [5.896, 3.523, 7.664], [5.955, 1.586, 5.739], [10.474, 4.151, 5.521], [6.244, 3.152, 6.118], [1.408, 8.662, 7.872], [2.59, 8.597, 5.631], [10.284, 9.016, 5.909], [8.441, 7.936, 7.409], [7.234, 4.02, 11.515], [10.061, 0.761, 10.339], [6.064, 0.06, 6.352], [7.864, 3.404, 5.932], [1.165, 8.214, 6.339], [2.559, 4.74, 5.185], [1.379, 4.453, 7.688], [7.417, 0.753, 9.549], [1.977, 9.958, 9.853], [1.242, 4.994, 6.136], [0.971, 6.608, 6.168], [2.699, 6.974, 9.443], [0.412, 0.784, 14.956], [8.868, 0.031, 9.55], [5.499, 9.586, 10.321], [7.068, 4.158, 9.905], [9.262, 3.897, 6.596], [3.867, 6.323, 8.425], [2.307, 6.582, 12.856], [5.434, 0.229, 7.852], [4.122, 8.143, 6.037], [0.572, 7.82, 10.354], [6.134, 4.733, 8.726], [9.126, 5.378, 7.238], [7.634, 10.082, 6.195], [3.843, 5.244, 7.231], [4.921, 5.605, 15.834], [5.127, 7.124, 21.922], [5.126, 9.847, 21.728], [-0.18, 1.849, 18.123], [8.626, 7.123, 21.92], [6.878, 4.637, 23.683], [10.098, 6.998, 18.242], [6.932, 3.074, 19.932], [8.629, 9.846, 21.729], [-0.124, 2.196, 23.733], [8.626, 3.344, 23.31], [8.575, 4.34, 19.619], [6.844, 1.72, 18.439], [3.376, 4.638, 23.683], [8.625, 1.873, 21.92], [3.538, 7.193, 18.583], [3.376, 7.446, 23.735], [6.876, 2.196, 23.738], [8.817, 9.778, 19.671], [-0.058, 0.562, 20.065], [8.578, 5.627, 18.053], [8.628, 8.593, 23.312], [-0.123, 7.445, 23.735], [-0.123, 9.888, 23.686], [1.647, 6.11, 18.414], [1.577, 4.433, 19.606], [4.596, 1.113, 15.449], [5.065, 5.707, 18.071], [6.822, 5.651, 20.013], [8.095, 7.992, 19.459], [1.146, 3.841, 17.54], [-0.124, 4.638, 23.683], [1.627, 3.343, 23.31], [6.912, 6.899, 18.328], [5.377, 8.183, 18.754], [5.195, 0.581, 18.11], [6.876, 9.886, 23.686], [3.364, 0.599, 20.134], [6.86, 9.792, 15.408], [8.628, 4.597, 21.726], [3.46, 5.791, 20.11], [1.627, 9.846, 21.728], [5.127, 4.598, 21.727], [5.127, 1.872, 21.923], [6.879, 0.293, 20.057], [5.127, 3.344, 23.31], [6.876, 6.008, 22.21], [8.407, 3.076, 17.711], [3.245, 3.392, 19.305], [-0.259, 5.809, 20.026], [1.627, 1.872, 21.92], [8.641, 0.598, 18.172], [3.377, 2.196, 23.736], [3.376, 0.757, 22.211], [5.084, 4.277, 19.546], [6.877, 7.445, 23.737], [1.626, 4.597, 21.727], [1.627, 8.593, 23.311], [-0.171, 3.252, 19.654], [3.219, 8.624, 19.927], [-0.124, 6.008, 22.209], [5.128, 8.594, 23.312], [-0.125, 0.757, 22.21], [1.626, 7.124, 21.919], [3.376, 9.887, 23.686], [9.94, 1.184, 13.678], [1.635, 0.983, 18.101], [1.727, 9.976, 19.469], [3.329, 4.257, 16.015], [6.876, 0.758, 22.212], [3.376, 6.008, 22.209], [4.938, 9.896, 19.676], [0.613, 6.803, 16.281], [7.229, 5.458, 12.242], [1.971, 5.148, 11.286], [6.195, 7.194, 16.396], [7.942, 7.094, 14.232], [3.551, 2.094, 17.179], [6.63, 4.589, 15.673], [4.618, 6.484, 14.125], [7.274, 1.982, 15.186], [3.21, 6.712, 16.55], [6.019, 0.687, 14.57], [1.852, 5.286, 16.611], [8.657, 7.976, 17.043], [0.064, 8.707, 19.152], [7.993, 3.466, 15.824], [0.565, 9.727, 15.411], [1.683, 1.071, 11.728], [7.546, 8.156, 15.629], [9.331, 3.902, 14.589], [9.845, 2.94, 13.172], [1.23, 3.335, 12.858], [1.745, 8.372, 15.944], [2.315, 8.852, 17.632]]}, "run_times": ["melt and quench of 2 cells with the learned potential PET-MAD, 64 runs (167 atoms): 2,162 to 5,588 s each on 4 vCPUs (AMD EPYC, Intel Xeon).", "r²SCAN relaxation in VASP, 128 runs (167 atoms): 905 to 18,581 s each on 16 vCPUs (AMD EPYC, Intel Xeon).", "HSE06 single point in VASP, 4 runs (167 atoms): 1,545 to 2,309 s each on 16 vCPUs (AMD EPYC)."]}